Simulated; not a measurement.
{"formula": "Ba3MgTa2O9", "space_group": "P-3m1", "property": "the electronic and static permittivities, Born charges and optical vibrations at Γ", "method": {"name": "the dielectric response, starting from the crystal as relaxed in revPBE", "program": "our DFT code", "run_in": "revPBE", "as_run": ["Our DFT code calculated the response to a field and the vibrations at Γ by perturbation theory in revPBE, for the relaxed crystal."], "by_quantity": ["birefringence: revPBE, of the electrons alone, at long wavelengths; in size", "refractive index: revPBE, of the electrons alone, at long wavelengths"], "in_general": "Perturbation theory gives the electronic permittivity and, except in most magnets, the Born charges. Where it can't take the ground state's functional, another stands in. Harmonic vibrations give the ions' part. Against measurements, r²SCAN's electronic permittivity was typically 5% off (HSE06's 2%), at worst 31% high or 66% low, and the top frequency 3%. Across 120 crystals, r²SCAN's static permittivity was typically 4% off below 20, and 21% above. Our DFT code gives the electrons' response and force constants. A repeat uses VASP. Our own scripts take slopes where runs give only forces or Berry phases, impose symmetry and sum rules, find the modes, and apply Gonze and Lee's formulas."}, "notes": ["Our DFT code calculated the response to a field and the vibrations at Γ by perturbation theory in revPBE, for the relaxed crystal."], "structure": {"cell": {"a": 5.866, "c": 7.205}, "sites": [["Ba", "1a", 0, 0, 0], ["Ba", "2d", "1/3", "2/3", 0.3346], ["Mg", "1b", 0, 0, 0.5], ["Ta", "2d", "1/3", "2/3", 0.8229], ["O", "3e", 0.5, 0, 0], ["O", "6i", 0.1726, 0.8274, 0.6761]], "relaxed_in": "revPBE", "starting_structure": "a measured one from the Crystallography Open Database"}, "values": {"electronic_permittivity": 4.51, "static_permittivity": 40.3, "refractive_index": 2.125, "birefringence": 0.03, "lowest_optical_vibration_at_Γ_in_cm⁻¹": 87, "highest_vibration_at_Γ_without_the_longitudinal_shift_in_cm⁻¹": 764, "highest_vibration_at_Γ_with_the_longitudinal_shift_in_cm⁻¹": 766}, "notes_on_the_results": {"notes": ["Electronic permittivity ε∞, with the ions held: 4.56 in the plane of a and b and 4.43 along c, with a mean of 4.51. Well below the gap and above the vibrations, the mean gives a refractive index of 2.125, and the birefringence is 0.030, with the lower index for a field along c.", "Born charges in e, as means over directions: Ba1 +2.76 (principal values +2.11, +3.08 and +3.08), Ba2 +2.82, Mg +2.82, Ta +6.29, O1 −2.88 (principal values −5.00, −1.86 and −1.79), O2 −2.52 (principal values −3.60, −1.99 and −1.98).", "Static permittivity, with the ions free and the cell held: 45.4 in the plane of a and b and 30.1 along c, with a mean of 40.3. Of the 35.8 that the ions add to the mean, 14.9 comes from the vibration at 179 cm⁻¹ (kinetic energy 69% O and 29% Ta), 9.00 from that at 112 cm⁻¹ (62% Ba, 21% O and 16% Ta) and 4.16 from that at 245 cm⁻¹ (52% O, 32% Mg and 15% Ta). The lowest vibration that adds 0.1 or more is at 87 cm⁻¹ (93% Ba), and adds 0.23. The polar vibrations' mean frequency, weighted by what each adds and taken over inverse squares, is 145 cm⁻¹.", "Optical vibrations at Γ, without the longitudinal shift, run from 87 to 764 cm⁻¹, and number 42. The lowest one's kinetic energy is 93% Ba, and the highest one's 100% O. With the field that a long polar wave brings, the highest frequency in any direction is 766 cm⁻¹."]}, "run_times": {"this_calculation": ["Our DFT code, revPBE DFPT Γ-point phonons, permittivity and Born charges with their ground state (15 atoms, 4×4×4 k-mesh, 4×4×4 k-mesh for the field's response in a reduced basis): 80 s on 16 vCPUs (AMD EPYC)."]}}